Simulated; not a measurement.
{"formula": "Sc2CF2", "space_group": "P-3m1", "property": "band gap under pressure", "method": {"name": "r²SCAN+rVV10, from cells of slightly less and more volume with the shape and atoms relaxed, at 0 K", "program": "dft", "known_error": "In our tests of r²SCAN on nine mostly stiff crystals without moments, the gap's dE/d ln V was on average 1.0 eV from the measured one and its dE/dP 7 meV per GPa, though a soft crystal's error per GPa can be many times that."}, "notes": ["The remaining notes are on the crystal's structure and ground state.", "The gap in r²SCAN+rVV10 is typically 20 to 30% too narrow, by our tests."], "caution": "Some of these results are doubtful; see the notes after them.", "values": {"gap_slope_with_pressure_meV_per_GPa": 4.0, "gap_slope_with_log_volume_eV": -0.24, "least_direct_gap_slope_with_log_volume_eV": -0.46, "hydrostatic_bulk_modulus_GPa": 60.5}, "structure": {"cell": {"a": 3.302, "c": 6.435}, "sites": [["Sc", "2d", "1/3", "2/3", 0.1954], ["C", "1a", 0, 0, 0], ["F", "2d", "1/3", "2/3", 0.6367]], "relaxed_in": "r²SCAN+rVV10", "starting_structure": "a calculated one from the Open Quantum Materials Database"}, "ground_state": {"method": "r²SCAN+rVV10", "program": "dft", "energy_above_hull_meV_per_atom": 0, "band_gap_eV": 1.24, "magnetic_order": "none"}, "notes_on_the_results": {"notes": ["With 2% less and more volume (steps of 0.02 in ln V), and the shape and atoms relaxed, the pressure changes by +1.38 and −1.04 GPa, which is a bulk modulus of 60.5 GPa. Each 1% of volume changes a by −0.06% and c by 1.12%.", "The r²SCAN+rVV10 gap changes by +8 meV when squeezed and by −2 meV when stretched, so dE/d ln V is −0.24 eV and dE/dP is 4.0 meV per GPa. The two sides differ, so that slope is rough.", "The least direct gap changes by +12 meV when squeezed and by −7 meV when stretched, so its dE/d ln V is −0.46 eV and its dE/dP is 7.6 meV per GPa. The two sides differ, so that slope is rough.", "A slope of under 1 eV in the volume is within the method's error, so even its sign is unsure."]}, "run_times": {"this_property": ["r²SCAN+rVV10 relaxation in a fixed cell, 5 runs (5 atoms, 726 k-points): from 8 s (1 step) to 14 s (4 steps) on 4 vCPUs (AMD EPYC), summing to 54 s.", "r²SCAN+rVV10 single point with band energies, 3 runs (5 atoms, 196 k-points, bands at 69 k-points): 4 to 6 s each on 4 vCPUs (AMD EPYC), summing to 15 s.", "Together these used 4.6 vCPU-minutes."]}}